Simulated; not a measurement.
{"formula": "SrPtGa2Si", "space_group": "Imm2", "property": "relaxed structure and formation energy", "method": {"name": "r²SCAN", "program": "our DFT code", "known_error": "On alloys and other crystals with few anions or none in our tests, it missed measured formation enthalpies by 0.05 eV per atom and volumes by 1.5% on average. Its competing phases and elements may have used any of our builds. Put on one zero, their energies agreed within 0.13 meV per atom in nine of ten, but about one magnetic run in fifty ended in another state."}, "notes": ["A learned potential took the relaxation's first steps, and DFT finished it. No distortion of lower symmetry was looked for, except any that an order of spins or orbitals brings, so the crystal may be unstable against one.", "The values with spin–orbit coupling rest on a further run, with no atom moved. All the others leave it out. In our tests on six compounds, our DFT code and VASP differed by 0.01 eV per atom on average in the coupling's effect on the formation energy.", "The hull is built from a list of measured and predicted phases of these elements, in the same method. Most of those were relaxed by a learned potential and then loosely by DFT, which in a few left the potential's cell as it was.", "In our tests the cohesive energies of 22 transition metals missed by 0.4 eV per atom on average, and a compound carries its elements' errors in proportion.", "The states at the Fermi level are averaged over about 0.1 eV.", "A label such as Ga1 counts that element's sites, in the structure's order.", "The formation energy is relative to fcc Sr (ferromagnetic in r²SCAN, unlike the real metal; the moments lower that metal by about 8 meV per Sr atom), fcc Pt, α-Ga and diamond Si.", "Our list of phases has no other structure of this formula, so none was compared."], "values": {"formation_energy_eV_per_atom": -0.663, "energy_above_hull_meV_per_atom": 78, "cohesive_energy_eV_per_atom": 4.23, "band_gap_eV": 0.0, "states_at_fermi_level_per_eV_per_atom": 0.32, "unenhanced_sommerfeld_coefficient_mJ_per_K2_per_mol_of_atoms": 0.75, "density_g_per_cm3": 7.75, "volume_Å3_per_atom": 19.3, "magnetic_order": "none", "formation_energy_with_spin_orbit_eV_per_atom": -0.65, "band_gap_with_spin_orbit_eV": 0.0, "states_at_fermi_level_with_spin_orbit_per_eV_per_atom": 0.32, "dimensions_of_bonding": 3, "is_polar": true, "nearest_neighbours_Å": {"Pt–Si": 2.47, "Ga–Si": 2.52, "Sr–Ga": 3.25}, "neighbours": {"Sr": "8 Ga (4 at 3.25, 2 at 3.40 and 2 at 3.43 Å), 4 Si at 3.28 Å and 4 Pt (2 at 3.34 and 2 at 3.49 Å)", "Pt": "2 Si at 2.47 Å, 6 Ga (2 at 2.62 and 4 at 3.01 Å) and 4 Sr (2 at 3.34 and 2 at 3.49 Å)", "Ga1": "1 Si at 2.55 Å, 2 Ga at 2.56 Å, 2 Pt at 2.62 Å and 4 Sr at 3.25 Å", "Ga2": "2 Si at 2.52 Å, 2 Ga at 2.56 Å, 4 Pt at 3.01 Å and 4 Sr (2 at 3.40 and 2 at 3.43 Å)", "Si": "2 Pt at 2.47 Å, 3 Ga (2 at 2.52 and 1 at 2.55 Å) and 4 Sr at 3.28 Å"}, "lowest_mixture_of_other_formulas": [{"formula": "SrGa4", "space_group": "I4/mmm", "share_of_atoms": 0.5, "formation_energy_eV_per_atom": -0.479, "structure_is_from": "the Materials Project"}, {"formula": "SrPt2Si2", "space_group": "C2/c", "share_of_atoms": 0.5, "formation_energy_eV_per_atom": -1.004, "structure_is_from": "our own calculations"}], "energy_above_that_mixture_meV_per_atom": 78}, "structure": {"cell": {"a": 4.245, "b": 4.256, "c": 10.68}, "sites": [["Sr", "2a", 0, 0, 0], ["Pt", "2b", 0, 0.5, 0.259], ["Ga", "2a", 0, 0, 0.6152], ["Ga", "2b", 0, 0.5, 0.7481], ["Si", "2a", 0, 0, 0.376]], "relaxed_in": "r²SCAN", "before_relaxation": {"source": "a calculated one from the Alexandria database", "space_group": "Imm2", "cell": {"a": 4.265, "b": 4.311, "c": 10.759}, "sites": [["Sr", "2a", 0, 0, 0], ["Pt", "2b", 0, 0.5, 0.2602], ["Ga", "2a", 0, 0, 0.6146], ["Ga", "2b", 0, 0.5, 0.7486], ["Si", "2a", 0, 0, 0.3766]]}}, "notes_on_the_results": {"notes": ["No lower state came from starting with parallel or opposed spins."]}, "run_times": {"relaxation_and_ground_state": ["The learned potential PET-MAD, first guess at the structure, which DFT may not use (5 atoms): 19 s on 4 vCPUs (AMD EPYC).", "Our DFT code, r²SCAN single point, 9 runs: from 8 s (5 atoms, 320 k-points, light settings) to 19 s (10 atoms, 160 k-points, spin-polarised, light settings) on 4 vCPUs (AMD EPYC), summing to 1.8 min.", "Our DFT code, r²SCAN single point, 3 runs (10 atoms, spin-polarised, light settings): from 7 s to 10 s (both of those: 240 k-points) on 16 vCPUs (AMD EPYC), summing to 27 s.", "Our DFT code, r²SCAN relaxation (5 atoms, 432 k-points, 6 steps): 20 s on 4 vCPUs (AMD EPYC).", "Our DFT code, r²SCAN single point with band energies (5 atoms, 480 k-points, bands at 331 k-points): 21 s on 4 vCPUs (AMD EPYC).", "Our DFT code, r²SCAN single point with density of states (5 atoms, 243 k-points, 1,944-point k-mesh for the density of states): 16 s on 4 vCPUs (AMD EPYC).", "Our DFT code, r²SCAN+SOC single point with density of states (5 atoms, 243 k-points, 1,944-point k-mesh for the density of states): 42 s on 16 vCPUs (AMD EPYC).", "Together these used 31 vCPU-minutes."]}}